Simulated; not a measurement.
{"formula": "YScTe3", "space_group": "P2_1/m", "property": "surface energy and band edges", "of": {"face": "(1 0 -2)", "termination": "Te, with Te at 0.30 Å and Sc at 0.45 Å beneath it as cut"}, "method": {"name": "r²SCAN+rVV10 on a slab, with HSE06 for the band edges that are marked so", "program": "dft", "known_error": "In our tests on ten faces, ionisation energies were on average 0.4 eV off in HSE06 and 0.8 in r²SCAN, and up to 1.1 and 1.7 too low (MgO), and seven faces' affinities 0.3 and 0.4 eV off on average, and up to 0.9 and 1.2; the surface energy is untested."}, "notes": ["The cut breaks 5.8 Y–Te (3.21 Å) and 2.9 Sc–Te (2.93 Å) bonds per nm², for the two new faces together.", "The slab is bare and stoichiometric. A learned potential (PET-OMat) chose its cut and starting positions, from which r²SCAN+rVV10 relaxed it, with its middle held. A reconstruction may have been missed.", "The remaining notes are on the crystal's structure and ground state.", "Without spin–orbit coupling, a narrow gap in r²SCAN+rVV10 of a compound of Sb, Te, Hg or Tl can be too wide as well as too narrow.", "With spin–orbit coupling a gap in r²SCAN+rVV10 is usually too narrow, so it needn't be nearer the real one than the gap without."], "values": {"surface_energy_J_per_m2": 0.52, "ionisation_energy_eV": 5.44, "electron_affinity_eV": 4.79, "ionisation_energy_hse06_eV": 5.6, "electron_affinity_hse06_eV": 4.55, "gap_at_face_eV": 0.66, "tensile_surface_stress_averaged_over_directions_N_per_m": 0.4, "outer_atoms_move_out_from_slab_middle_A": {"Te": 0.02}}, "structure": {"cell": {"a": 7.252, "b": 4.233, "c": 10.797, "beta": 101.26}, "sites": [["Y", "2e", 0.1396, 0.25, 0.1485], ["Sc", "2e", 0.2701, 0.25, 0.5111], ["Te", "2e", 0.5319, 0.25, 0.3365], ["Te", "2e", 0.7403, 0.25, 0.0103], ["Te", "2e", 0.9571, 0.25, 0.6504]], "relaxed_in": "r²SCAN+rVV10", "starting_structure": "a calculated one from the Alexandria database", "slab": {"atoms": 50, "thickness_A": 23.6, "surface_cell": {"a": 4.23, "b": 16.3, "gamma": 90.0}}}, "ground_state": {"method": "r²SCAN+rVV10", "program": "dft", "energy_above_hull_meV_per_atom": 42, "magnetic_order": "none"}, "notes_on_the_results": {"notes": ["The values leave out spin–orbit coupling, which takes the crystal's gap from 0.66 to 0.42 eV, and can move both band edges.", "Another cut of this face gives 0.53 J/m²."]}, "run_times": {"this_property": ["The learned potential PET-OMat, first guess at the structure, which DFT may not use (10 atoms): 8 s on 4 vCPUs (Intel Xeon).", "The learned potential PET-OMat, screening and relaxations of candidate slabs, 3 runs (at most 128 atoms): from 31 s (1 face) to 1.8 min (13 faces) on 16 vCPUs, summing to 3.6 min.", "r²SCAN+rVV10 relaxation in a fixed cell, 8 runs (cell with vacuum): from 25 s (10 atoms, 24 k-points, 8 steps) to 3.2 min (50 atoms, 12 k-points, 6 steps) on 16 vCPUs (Intel Xeon), summing to 11 min.", "r²SCAN+rVV10 single point, 8 runs: from 22 s (10 atoms, 126 k-points) to 70 s (50 atoms, 14 k-points, cell with vacuum) on 16 vCPUs (Intel Xeon), summing to 5.1 min.", "r²SCAN+rVV10 single point, 7 runs: from 28 s (10 atoms, 112 k-points) to 80 s (20 atoms, 8 k-points, cell with vacuum) on 4 vCPUs (Intel Xeon), summing to 5.5 min.", "r²SCAN+rVV10 single point with band energies, 4 runs (cell with vacuum): from 44 s (20 atoms, 28 k-points, bands at 26 k-points) to 2.5 min (50 atoms, 14 k-points, bands at 21 k-points) on 16 vCPUs (Intel Xeon), summing to 6.5 min.", "r²SCAN+rVV10 single point with band energies, 2 runs (10 atoms, bands at 1 k-point): 18 s (48 k-points) and 38 s (70 k-points) on 4 vCPUs (Intel Xeon).", "HSE06 single point with band energies (10 atoms, 48 k-points, bands at 2 k-points): 35 s on 16 vCPUs (Intel Xeon).", "HSE06 single point, 4 runs (cell with vacuum): from 29 s (10 atoms, 12 k-points) to 1.7 min (30 atoms, 4 k-points) on 16 vCPUs (Intel Xeon), summing to 5.3 min.", "Together these used 8.9 vCPU-hours.", "These runs were for 4 cuts of its faces together."]}}